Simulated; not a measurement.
{"formula": "Ba2ZnGe2", "space_group": "C2/m", "property": "relaxed structure and formation energy", "method": {"name": "r²SCAN", "program": "dft", "known_error": "On alloys and other crystals with few anions or none in our tests, it missed measured formation enthalpies by 0.05 eV per atom and volumes by 1.5% on average. Its competing phases and elements may have used any of our builds. Put on one zero, their energies agreed within 0.13 meV per atom in nine of ten, but about one magnetic run in fifty ended in another state."}, "notes": ["A learned potential took the relaxation's first steps, and DFT finished it. No distortion of lower symmetry was looked for, except any that an order of spins or orbitals brings, so the crystal may be unstable against one.", "The hull is built from a list of measured and predicted phases of these elements, in the same method. Most of those were relaxed by a learned potential and then loosely by DFT, which in a few left the potential's cell as it was.", "The states at the Fermi level are averaged over about 0.1 eV.", "A label such as Ba1 counts that element's sites, in the structure's order.", "The formation energy is relative to bcc Ba, hcp Zn and diamond Ge.", "Our list of phases has no other structure of this formula, so none was compared."], "structure": {"cell": {"a": 12.279, "b": 4.629, "c": 11.536, "beta": 115.11}, "sites": [["Ba", "4i", 0.1092, 0, 0.4105], ["Ba", "4i", 0.2854, 0, 0.8485], ["Zn", "4i", 0.4474, 0, 0.1858], ["Ge", "4i", 0.0379, 0, 0.9136], ["Ge", "4i", 0.4019, 0, 0.3871]], "relaxed_in": "r²SCAN", "before_relaxation": {"source": "a calculated one from the Alexandria database", "space_group": "C2/m", "cell": {"a": 12.336, "b": 4.689, "c": 11.631, "beta": 115.16}, "sites": [["Ba", "4i", 0.1081, 0, 0.4074], ["Ba", "4i", 0.2859, 0, 0.8485], ["Zn", "4i", 0.445, 0, 0.1858], ["Ge", "4i", 0.0413, 0, 0.9161], ["Ge", "4i", 0.4002, 0, 0.389]]}}, "values": {"formation_energy_eV_per_atom": -0.57, "energy_above_hull_meV_per_atom": 75, "cohesive_energy_eV_per_atom": 3.23, "band_gap_eV": 0.0, "states_at_fermi_level_per_eV_per_atom": 0.43, "unenhanced_sommerfeld_coefficient_mJ_per_K2_per_mol_of_atoms": 1.0, "density_g_per_cm3": 5.43, "volume_Å3_per_atom": 29.69, "magnetic_order": "none", "dimensions_of_bonding": 3, "is_polar": false, "nearest_neighbours_Å": {"Ge–Ge": 2.53, "Zn–Ge": 2.61, "Ba–Ge": 3.33}, "neighbours": {"Ba1": "6 Ge at 3.33 to 3.72 Å, 2 Zn at 3.41 Å and 9 Ba at 3.94 to 4.63 Å", "Ba2": "7 Ge at 3.43 to 3.68 Å, 4 Zn (1 at 3.47, 1 at 3.54 and 2 at 3.57 Å) and 8 Ba at 4.39 to 4.63 Å", "Zn": "3 Ge (1 at 2.61 and 2 at 2.62 Å) and 6 Ba at 3.41 to 3.57 Å", "Ge1": "1 Ge at 2.53 Å, 2 Zn at 2.62 Å and 6 Ba at 3.39 to 3.68 Å", "Ge2": "1 Zn at 2.61 Å, 1 Ge at 2.69 Å (Zn–Ge–Ge 115°) and 7 Ba at 3.33 to 3.72 Å"}, "lowest_mixture_of_other_formulas": [{"formula": "BaZnGe", "space_group": "P6_3/mmc", "share_of_atoms": 0.6, "formation_energy_eV_per_atom": -0.596, "structure_is_from": "the Materials Project"}, {"formula": "BaGe", "space_group": "Cmcm", "share_of_atoms": 0.4, "formation_energy_eV_per_atom": -0.719, "structure_is_from": "the Materials Project"}], "energy_above_that_mixture_meV_per_atom": 75}, "notes_on_the_results": {"notes": ["No moments survive from a start with parallel spins."]}, "run_times": {"relaxation_and_ground_state": ["The learned potential PET-MAD, first guess at the structure, which DFT may not use (10 atoms): 12 s on 4 vCPUs (Intel Xeon).", "r²SCAN single point, 2 runs (10 atoms): 9 s (120 k-points, light settings) and 12 s (36 k-points, spin-polarised) on 4 vCPUs (AMD EPYC).", "r²SCAN single point, 2 runs (10 atoms): 11 s (384 k-points) and 12 s (120 k-points, spin-polarised, light settings) on 16 vCPUs (AMD EPYC).", "r²SCAN relaxation (10 atoms, 128 k-points, 6 steps): 13 s on 16 vCPUs (AMD EPYC).", "r²SCAN single point with band energies (10 atoms, 180 k-points, bands at 241 k-points): 12 s on 16 vCPUs (AMD EPYC).", "Together these used 15 vCPU-minutes."]}}